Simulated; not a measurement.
{"formula": "V2AuGa", "space_group": "P4/mmm", "property": "relaxed structure and formation energy", "method": {"name": "r²SCAN", "program": "our DFT code", "known_error": "On magnetic metals in our tests, it missed measured formation enthalpies by 0.08 eV per atom and volumes by 2% on average."}, "notes": ["A learned potential took the relaxation's first steps, and DFT finished it. No distortion of lower symmetry was looked for, except any that an order of spins or orbitals brings, so the crystal may be unstable against one.", "The values with spin–orbit coupling rest on a further run, with no atom moved and the spins started along c. All the others leave it out. In our tests on six compounds, our DFT code and VASP differed by 0.01 eV per atom on average in the coupling's effect on the formation energy.", "The hull is built from a list of measured and predicted phases of these elements, in the same method. Most of those were relaxed by a learned potential and then loosely by DFT, which in a few left the potential's cell as it was.", "In our tests the cohesive energies of 22 transition metals missed by 0.4 eV per atom on average, and a compound carries its elements' errors in proportion.", "The states at the Fermi level are averaged over about 0.1 eV.", "The formation energy is relative to bcc V, fcc Au and α-Ga.", "Our list of phases has no other structure of this formula, so none was compared.", "r²SCAN can give a metal moments that are too large, or that the real one lacks, and can choose the wrong order.", "r²SCAN's large moments on V made several metals' volumes over 5% too large in our tests."], "values": {"formation_energy_eV_per_atom": -0.295, "energy_above_hull_meV_per_atom": 0, "cohesive_energy_eV_per_atom": 4.2, "band_gap_eV": 0.0, "states_at_fermi_level_per_eV_per_atom": 0.35, "unenhanced_sommerfeld_coefficient_mJ_per_K2_per_mol_of_atoms": 0.82, "density_g_per_cm3": 10.21, "volume_Å3_per_atom": 14.98, "magnetic_order": "antiferromagnetic", "kind_of_order_is_decided_in_this_method": true, "net_moment_μB_per_formula_unit": 0.0, "formation_energy_with_spin_orbit_eV_per_atom": -0.318, "band_gap_with_spin_orbit_eV": 0.0, "states_at_fermi_level_with_spin_orbit_per_eV_per_atom": 0.35, "dimensions_of_bonding": 3, "is_polar": false, "nearest_neighbours_Å": {"Au–Ga": 2.68, "V–V": 2.68}, "neighbours": {"V": "4 V at 2.68 Å, 4 Au at 2.82 Å and 4 Ga at 2.82 Å [cuboctahedron]", "Au": "4 Ga at 2.68 Å and 8 V at 2.82 Å [cuboctahedron]", "Ga": "4 Au at 2.68 Å and 8 V at 2.82 Å [cuboctahedron]"}, "shortest_distances_of_other_pairs_Å": {"Au–Au": 3.78, "Ga–Ga": 3.78}, "lowest_mixture_of_other_formulas": [{"formula": "V5Ga3", "space_group": "I4/mcm", "share_of_atoms": 0.5, "formation_energy_eV_per_atom": -0.281, "structure_is_from": "Alexandria"}, {"formula": "VAu2", "space_group": "Immm", "share_of_atoms": 0.375, "formation_energy_eV_per_atom": -0.168, "structure_is_from": "the Materials Project"}, {"formula": "VGa", "space_group": "P4/mmm", "share_of_atoms": 0.125, "formation_energy_eV_per_atom": -0.301, "structure_is_by_analogy": true}], "energy_above_that_mixture_meV_per_atom": -54}, "structure": {"cell": {"a": 3.784, "c": 4.185}, "sites": [["V", "2e", 0, 0.5, 0.5], ["Au", "1a", 0, 0, 0], ["Ga", "1c", 0.5, 0.5, 0]], "relaxed_in": "r²SCAN", "before_relaxation": {"source": "a calculated one from the Alexandria database", "space_group": "P4/mmm", "cell": {"a": 3.763, "c": 4.174}, "sites": [["V", "2e", 0, 0.5, 0.5], ["Au", "1a", 0, 0, 0], ["Ga", "1c", 0.5, 0.5, 0]]}}, "run_times": {"relaxation_and_ground_state": ["The learned potential PET-OMat, first guess at the structure, which DFT may not use (4 atoms): 9 s on 4 vCPUs (Intel Xeon).", "Our DFT code, r²SCAN single point, 10 runs: from 3 s (4 atoms, 864 k-points, light settings) to 2.5 min (4 atoms, 768 k-points, spin-polarised, light settings) on 4 vCPUs, summing to 5.3 min.", "Our DFT code, r²SCAN relaxation, with its SCF unconverged, 2 runs (4 atoms, 588 k-points, spin-polarised, 1 step): 2.5 min each on 4 vCPUs.", "Our DFT code, r²SCAN relaxation, 5 runs: from 29 s (4 atoms, 3,600 k-points, 5 steps) to 1.7 min (4 atoms, 588 k-points, spin-polarised, 5 steps) on 16 vCPUs, summing to 5.1 min.", "Our DFT code, r²SCAN single point with band energies (8 atoms, 726 k-points, bands at 186 k-points, spin-polarised): 33 s on 16 vCPUs (AMD EPYC).", "Our DFT code, r²SCAN single point with density of states (8 atoms, 144 k-points, 1,152-point k-mesh for the density of states, spin-polarised): 31 s on 4 vCPUs (Intel Xeon).", "Our DFT code, r²SCAN+SOC single point with density of states (8 atoms, 144 k-points, 1,152-point k-mesh for the density of states): 97 s on 16 vCPUs (AMD EPYC).", "Together these used 2.7 vCPU-hours."]}}